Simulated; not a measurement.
{"material": "GaSe-type GaInS₂ (S–Ga–In–S from the bottom) on SnSe₂, parallel", "series": ["One layer on SnSe₂, parallel, on a common lattice: the upper layer changes", "GaSe-type GaInS₂ (S–Ga–In–S from the bottom) on one layer, parallel, on a common lattice: the lower layer changes"], "method": "Plane-wave PAW DFT in VASP, with static nuclei and a dipole correction, for a free-standing stack. It's relaxed in r²SCAN+rVV10 at 480 eV and 12×12 k-points, and again in each of rev-vdW-DF2, optB86b-vdW and LDA, on that method's own lattice. The layers are strained to one lattice, at which their tensions cancel, so there is no moiré. HSE06-D3(BJ) gives single points on the r²SCAN+rVV10 structures, at 350 eV and 9×9 k-points. Levels are generalised Kohn–Sham ones, on the mesh and the lines of symmetry, or for HSE06 on its mesh and at the main method's edges and valleys. Spin–orbit coupling is left out unless it's named, and starts with spin were tried in r²SCAN+rVV10. Each layer's type of structure is assumed, and it may never have been made in that form. The whole upper layer is shifted along the cell's long diagonal, and at each shift only its mean place in the plane is held. Each stacking keeps its symmetry, which in the hollows is threefold. Barriers and stresses are read from a Fourier series through those energies and slopes. Real bilayers switch by moving their walls, so the barrier gives no coercive field. The FFT grids are set by hand, so that compared runs share them, and VASP warns wherever one is under its accurate size.", "definitions": "In the eclipsed stacking the facing anions lie over each other, and the hollow ones are a third and two thirds of the cell's long diagonal from it. A stacking's letters are its planes' sites from the bottom, with capitals for the anions and a space between layers. Two layers are parallel if the sites run the same way from the first plane of each to its second. The binding energy is against the layers alone on the same lattice, per area of one interface, and a spacing is between the facing planes of atoms. The potential's step is the electrostatic potential in the vacuum above less that below, and so is positive where the dipole points up. An electron's vacuum level is that much higher below than above. The polarisation is the dipole per area, which is ε₀ times the step. The moved electrons are those that cross the middle of a gap as the layers are put together.", "known_errors": ["Against measurements, r²SCAN+rVV10's mean absolute error, as a share of their mean, is 16% for the steps of BN's and four dichalcogenides' parallel stacks of 2 to 6 layers (chiefly Wang et al., arXiv:2108.07659, and Cao et al., arXiv:2407.20303; 14 values, mostly too low; 18% in changes between like cases, with 13 of 16 the right way; mark met); 2.8% for a BN bilayer's steps up to 1.7 GPa (arXiv:2609.30491; 5 values, mostly too high; 13% in changes between like cases, with 10 of 10 the right way; mark met); 6% for the splittings at K between the layers of WSe₂ (2 values; 36% in changes between like cases, with 1 of 1 the right way; mark met); 7% for bilayers' shear modes (10 values, mostly too low; 29% in changes between like cases, with 4 of 4 the right way; mark met); 6% for their breathing modes (7 values, mostly too low; 48% in changes between like cases, with 5 of 5 the right way; mark met); 51% for a shear wall's width in WS₂ (Weston et al., arXiv:1911.12664, who don't define it; 1 value, too high; mark missed); 0.3% for hexagonal layers' lattice constants, against their bulk crystals' (11 values, mostly too high; 2.2% in changes between like cases, with 53 of 53 the right way; mark met); 1.6% for the distances between layers' middles, against their bulk crystals' (13 values, mostly too high; 3.4% in changes between like cases, with 67 of 67 the right way; mark met). The marks are our own, and were set beforehand.", "Barriers and binding energies weren't checked against measurements. In an early sample of these bilayers, the bridge's energy differs from the RPA's by 6% (40 cases, and 30% at worst) in r²SCAN+rVV10, and by 77% (40 cases, mostly above, and 124% at worst) in HSE06-D3(BJ). Neither the RPA nor HSE06-D3(BJ) has its own spacings, on which that energy depends steeply.", "The LDA has no long-range dispersion. Its binding energies in an early sample of bilayers differ from r²SCAN+rVV10's by 34% (144 cases, mostly below, and 50% at worst).", "In an early sample, Quantum ESPRESSO differs from VASP by 7% (47 cases, mostly below, and at worst −9.9 against +1.9 mV) in the step, and 11% (56 cases, mostly below, and 18% at worst) in the bridge's energy. Each such percentage is the sum of the differences' sizes over the sum of the values'. A later case can differ by more than the sample's worst.", "A Janus layer's own step differs between the codes through Quantum ESPRESSO's potentials, which were made for PBE. In one MoSSe layer its step is 11% under VASP's with PseudoDojo's and 5% over with SG15's, while harder potentials move VASP's by under 2%.", "Band edges and gaps weren't checked against measurements. These methods' gaps, HSE06's included, are usually under a free layer's quasiparticle gap."], "layers_from_the_bottom": [{"layer": "SnSe₂", "structure": "octahedral (T)", "r²SCAN+rVV10": {"own_lattice_constant_A": 3.816, "strain_percent": -1.48, "size_of_its_own_step_V": 0.0}}, {"layer": "GaSe-type GaInS₂ (S–Ga–In–S from the bottom)", "structure": "of GaSe's type", "r²SCAN+rVV10": {"own_lattice_constant_A": 3.709, "strain_percent": 1.34, "size_of_its_own_step_V": 0.342}}], "symmetry": "The two hollow stackings aren't related by symmetry, so they can differ in energy, and their dipoles needn't be opposite.", "lattice_constant_A": {"r²SCAN+rVV10": 3.759, "rev-vdW-DF2": 3.783, "optB86b-vdW": 3.774, "LDA": 3.712}, "binding_energy_in_the_lower_hollow_meV_per_A2": {"r²SCAN+rVV10": 15.41, "LDA": 10.54}, "stackings": {"first hollow": {"sites": "AbC AbbA", "spacing_A": {"r²SCAN+rVV10": 3.13, "rev-vdW-DF2": 3.019, "optB86b-vdW": 3.026, "LDA": 2.868}, "potential's_step_mV": {"r²SCAN+rVV10": -325.5, "rev-vdW-DF2": -247.3, "optB86b-vdW": -268.5, "LDA": -294.9, "HSE06-D3(BJ)": -350.4}, "upward_force_left_on_the_upper_layer_eV_per_A_per_cell": {"HSE06-D3(BJ)": -0.079}, "electrons_moved_up_1e12_per_cm2": {"r²SCAN+rVV10": [-0.5]}, "shear_mode_of_rigid_layers_per_cm": {"r²SCAN+rVV10": 15.3, "rev-vdW-DF2": 16.3, "optB86b-vdW": 16.3, "LDA": 18.0}, "breathing_mode_of_rigid_layers_per_cm": {"r²SCAN+rVV10": 26.5, "rev-vdW-DF2": 26.6, "optB86b-vdW": 26.7, "LDA": 27.9}, "gap_eV": {"r²SCAN+rVV10": 1.044, "rev-vdW-DF2": 0.644, "rev-vdW-DF2 with spin–orbit coupling": 0.576, "optB86b-vdW": 0.656, "LDA": 0.624, "HSE06": 1.411}, "valence_and_conduction_edges_against_the_vacuum_above_eV": {"r²SCAN+rVV10": [-6.519, -5.475], "rev-vdW-DF2": [-6.274, -5.63], "rev-vdW-DF2 with spin–orbit coupling": [-6.192, -5.616], "optB86b-vdW": [-6.24, -5.584], "LDA": [-6.253, -5.629], "HSE06": [-6.745, -5.334]}, "their_places": {"r²SCAN+rVV10": ["0.24 of the way from Γ to M, with 100% and 0% on the layers from the bottom", "M, with 96% and 4% on the layers from the bottom"], "rev-vdW-DF2 with spin–orbit coupling": ["Γ, with 100% and 0% on the layers from the bottom", "M, with 94% and 6% on the layers from the bottom"], "HSE06": ["0.22 of the way from Γ to M, with 100% and 0% on the layers from the bottom", "M, with 97% and 3% on the layers from the bottom"]}}, "second hollow": {"sites": "AbC BccB", "energy_over_the_first_hollow_meV_per_cell": {"r²SCAN+rVV10": 1.62, "optB86b-vdW": 7.14, "LDA": 6.71, "HSE06-D3(BJ)": 6.8}, "spacing_A": {"r²SCAN+rVV10": 3.175, "rev-vdW-DF2": 3.086, "optB86b-vdW": 3.089, "LDA": 2.952}, "potential's_step_mV": {"r²SCAN+rVV10": -319.1, "rev-vdW-DF2": -236.7, "optB86b-vdW": -257.6, "LDA": -276.5, "HSE06-D3(BJ)": -351.1}, "upward_force_left_on_the_upper_layer_eV_per_A_per_cell": {"HSE06-D3(BJ)": -0.079}, "electrons_moved_up_1e12_per_cm2": {"r²SCAN+rVV10": [-0.99]}, "shear_mode_of_rigid_layers_per_cm": {"r²SCAN+rVV10": 14.4, "rev-vdW-DF2": 14.3, "optB86b-vdW": 14.4, "LDA": 15.5}, "breathing_mode_of_rigid_layers_per_cm": {"r²SCAN+rVV10": 27.2, "rev-vdW-DF2": 27.5, "optB86b-vdW": 27.6, "LDA": 28.6}, "gap_eV": {"r²SCAN+rVV10": 1.017, "rev-vdW-DF2": 0.609, "rev-vdW-DF2 with spin–orbit coupling": 0.542, "optB86b-vdW": 0.623, "LDA": 0.58, "HSE06": 1.389}, "valence_and_conduction_edges_against_the_vacuum_above_eV": {"r²SCAN+rVV10": [-6.513, -5.496], "rev-vdW-DF2": [-6.262, -5.653], "rev-vdW-DF2 with spin–orbit coupling": [-6.18, -5.638], "optB86b-vdW": [-6.228, -5.605], "LDA": [-6.232, -5.652], "HSE06": [-6.745, -5.356]}, "their_places": {"r²SCAN+rVV10": ["0.24 of the way from Γ to M, with 100% and 0% on the layers from the bottom", "M, with 98% and 2% on the layers from the bottom"], "rev-vdW-DF2 with spin–orbit coupling": ["Γ, with 100% and 0% on the layers from the bottom", "M, with 96% and 4% on the layers from the bottom"], "HSE06": ["0.22 of the way from Γ to M, with 100% and 0% on the layers from the bottom", "M, with 98% and 2% on the layers from the bottom"]}}, "bridge": {"sites": "midway between the hollows", "energy_over_the_first_hollow_meV_per_cell": {"r²SCAN+rVV10": 16.53, "LDA": 21.45, "HSE06-D3(BJ)": 26.64}, "spacing_A": {"r²SCAN+rVV10": 3.275, "LDA": 3.052}, "potential's_step_mV": {"r²SCAN+rVV10": -315.8, "LDA": -276.1, "HSE06-D3(BJ)": -341.9}, "upward_force_left_on_the_upper_layer_eV_per_A_per_cell": {"HSE06-D3(BJ)": -0.076}}, "eclipsed": {"sites": "AbC CaaC", "energy_over_the_first_hollow_meV_per_cell": {"r²SCAN+rVV10": 75.14, "optB86b-vdW": 82.21, "LDA": 74.67, "HSE06-D3(BJ)": 115.16}, "spacing_A": {"r²SCAN+rVV10": 3.845, "rev-vdW-DF2": 3.744, "optB86b-vdW": 3.738, "LDA": 3.697}, "potential's_step_mV": {"r²SCAN+rVV10": -302.5, "rev-vdW-DF2": -218.9, "optB86b-vdW": -236.1, "LDA": -266.4, "HSE06-D3(BJ)": -321.8}, "upward_force_left_on_the_upper_layer_eV_per_A_per_cell": {"HSE06-D3(BJ)": -0.067}}}, "sliding_between_the_hollows": {"change_in_the_step_from_the_first_to_the_second_mV": {"r²SCAN+rVV10": 6.4, "rev-vdW-DF2": 10.6, "optB86b-vdW": 10.9, "LDA": 18.5, "HSE06-D3(BJ)": -0.7}, "half_the_change_in_polarisation_pC_per_m": {"r²SCAN+rVV10": 0.028, "rev-vdW-DF2": 0.047, "optB86b-vdW": 0.048, "LDA": 0.082, "HSE06-D3(BJ)": 0.003}, "methods_agree_on_that_change's_sign": "too small to tell in some", "methods_agree_on_the_lower_hollow": "yes", "barrier_from_the_lower_hollow_meV_per_cell": {"r²SCAN+rVV10": 16.54, "LDA": 21.53}, "barrier_from_the_lower_hollow_meV_per_A2": {"r²SCAN+rVV10": 1.352, "LDA": 1.804}, "barrier_from_the_higher_hollow_meV_per_cell": {"r²SCAN+rVV10": 14.92, "LDA": 14.83}, "largest_shear_stress_out_of_the_lower_hollow_MPa": {"r²SCAN+rVV10": 305.0, "optB86b-vdW": 362.0, "LDA": 413.0}}, "r²SCAN+rVV10_along_the_long_diagonal": {"shift_from_the_eclipsed_stacking_A": [0.0, 1.085, 2.17, 2.713, 3.255, 3.798, 4.341, 5.426], "energy_meV_per_cell": [75.14, 47.77, 0.0, 9.29, 16.53, 10.15, 1.62, 47.86], "spacing_A": [3.845, 3.543, 3.13, 3.209, 3.275, 3.235, 3.175, 3.549], "potential's_step_mV": [-302.5, -306.8, -325.5, -320.0, -315.8, -317.0, -319.1, -307.8]}, "r²SCAN+rVV10_structure_in_the_first_hollow": {"cell_A": [[3.2554, -1.8795, 0.0], [3.2554, 1.8795, 0.0], [0.0, 0.0, 26.0]], "fractional_positions": {"Se": "0.0000 0.0000 0.2844; 0.6667 0.6667 0.4074", "Sn": "0.3333 0.3333 0.3459", "S": "0.0000 0.0000 0.5278; 0.0000 0.0000 0.7145", "Ga": "0.3333 0.3333 0.5662", "In": "0.3333 0.3333 0.6670"}}, "run_times": ["r²SCAN+rVV10 relaxation in VASP, 10 runs (3 to 4 atoms): 83 to 598 s each on 8 vCPUs (AMD EPYC, Intel Xeon).", "r²SCAN+rVV10 relaxation in VASP, 10 runs (4 to 7 atoms): 334 to 1,109 s each on 16 vCPUs (AMD EPYC, Intel Xeon).", "r²SCAN+rVV10 single point and bands in VASP, 2 runs (7 atoms): 224 to 301 s each on 32 vCPUs (AMD EPYC).", "r²SCAN+rVV10 single points in VASP, 2 runs (7 atoms): 932 to 1,171 s each on 16 vCPUs (AMD EPYC).", "rev-vdW-DF2 relaxation in VASP, 13 runs (3 to 7 atoms): 40 to 367 s each on 8 vCPUs (AMD EPYC, Intel Xeon).", "rev-vdW-DF2 relaxation in VASP, 5 runs (7 atoms): 348 to 566 s each on 16 vCPUs (AMD EPYC).", "rev-vdW-DF2 single point and bands in VASP, 2 runs (7 atoms): 125 to 142 s each on 16 vCPUs (AMD EPYC, Intel Xeon).", "rev-vdW-DF2 single point and bands with spin–orbit coupling in VASP, 2 runs (7 atoms): 538 to 598 s each on 32 vCPUs (AMD EPYC).", "rev-vdW-DF2 single points in VASP, 2 runs (7 atoms): 349 to 572 s each on 8 vCPUs (AMD EPYC).", "optB86b-vdW relaxation in VASP, 13 runs (3 to 7 atoms): 55 to 411 s each on 8 vCPUs (AMD EPYC, Intel Xeon).", "optB86b-vdW relaxation in VASP, 5 runs (7 atoms): 274 to 346 s each on 16 vCPUs (AMD EPYC, Intel Xeon).", "optB86b-vdW single point and bands in VASP, 2 runs (7 atoms): 159 to 171 s each on 16 vCPUs (AMD EPYC, Intel Xeon).", "optB86b-vdW single points in VASP, 2 runs (7 atoms): 480 to 486 s each on 8 vCPUs (AMD EPYC, Intel Xeon).", "LDA relaxation in VASP, 13 runs (3 to 7 atoms): 21 to 242 s each on 8 vCPUs (AMD EPYC, Intel Xeon).", "LDA relaxation in VASP, 5 runs (7 atoms): 248 to 362 s each on 16 vCPUs (AMD EPYC, Intel Xeon).", "LDA single point and bands in VASP, 2 runs (7 atoms): 91 to 103 s each on 16 vCPUs (AMD EPYC, Intel Xeon).", "LDA single points in VASP, 2 runs (7 atoms): 360 to 554 s each on 8 vCPUs (Intel Xeon).", "HSE06-D3(BJ) single point in VASP, 4 runs (7 atoms): 1,298 to 3,230 s each on 32 vCPUs (AMD EPYC).", "r²SCAN+rVV10 single points with spin in VASP, 2 runs (7 atoms): 886 to 959 s each on 16 vCPUs (AMD EPYC, Intel Xeon).", "r²SCAN+rVV10 single points of the layers, together and alone, in VASP, 2 runs (7 atoms): 342 to 372 s each on 16 vCPUs (AMD EPYC).", "r²SCAN+rVV10 relaxation in VASP (7 atoms): 668 s on 32 vCPUs (AMD EPYC)."]}